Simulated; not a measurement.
{"formula": "K2Sn(NH2)6", "space_group": "R-3", "property": "dielectric response", "method": {"name": "r²SCAN perturbation theory, at 0 K", "program": "dft"}, "notes": ["Harmonic stretches of bonds to H lie several per cent above the real ones.", "Any group that turns in the real crystal, and would add to the static permittivity, is held here in one orientation.", "The indices and the reflectance, at normal incidence, hold well below the gap and above the vibrations, and the polarisability is by Clausius and Mossotti's relation. A single permittivity is a mean over directions, and the single index and the reflectance follow from the mean electronic permittivity. The principal indices are listed lowest first, and the birefringence is their spread.", "Tensors have x along a and y in the plane of a and b, and a Born tensor is that of the atom at its site's listed position, with a row for each direction of the field. An element's sites are numbered in the structure's order.", "The listed frequencies are harmonic, at Γ and transverse, with each degenerate set given once. Stability away from Γ wasn't calculated.", "The values leave out spin–orbit coupling.", "The remaining notes are on the crystal's structure and ground state.", "The gap in r²SCAN is typically 20 to 30% too narrow, by our tests."], "values": {"static_permittivity": 4.88, "electronic_permittivity": 2.6, "ionic_permittivity": 2.28, "refractive_index": 1.61, "principal_refractive_indices": [1.601, 1.601, 1.632], "birefringence": 0.03, "reflectance_below_the_gap": 0.055, "electronic_polarisability_Å3_per_formula_unit": 19.1, "static_permittivity_tensor": [[4.69, 0, 0], [0, 4.69, 0], [0, 0, 5.26]], "electronic_permittivity_tensor": [[2.56, 0, 0], [0, 2.56, 0], [0, 0, 2.66]], "born_charges_e": [{"site": "K", "mean": 1.13, "tensor": [[0.99, 0.01, 0], [-0.01, 0.99, 0], [0, 0, 1.4]]}, {"site": "Sn", "mean": 3.44, "tensor": [[3.65, -0.01, 0], [0.01, 3.65, 0], [0, 0, 3.01]]}, {"site": "N", "mean": -1.17, "tensor": [[-1.05, 0.21, 0.24], [0.19, -1.14, -0.26], [0.25, -0.25, -1.31]]}, {"site": "H1", "mean": 0.1, "tensor": [[0.18, -0.05, -0.02], [-0.06, 0.01, -0.16], [-0.03, -0.13, 0.11]]}, {"site": "H2", "mean": 0.12, "tensor": [[-0.09, 0, 0.06], [0.04, 0.21, -0.01], [0.07, -0.02, 0.23]]}], "infrared_active_frequencies_cm-1": [99, 150, 184, 200, 240, 245, 314, 357, 424, 433, 684, 712, 796, 838, 1540, 1567, 3415, 3417, 3503, 3505], "permittivity_that_each_adds": [0.43, 0.32, 0.04, 0.02, 0.32, 0.12, 0.33, 0.27, 0.23, 0.04, 0.06, 0.08, 0.0, 0.01, 0.01, 0.0, 0.0, 0.0, 0.0, 0.0], "other_optical_frequencies_cm-1": [102, 118, 144, 149, 254, 279, 356, 374, 420, 467, 661, 724, 772, 789, 1535, 1544, 3414, 3415, 3505, 3506], "highest_polar_longitudinal_frequency_cm-1": 3505}, "structure": {"cell": {"a": 6.317, "c": 20.026}, "sites": [["K", "6c", 0, 0, 0.178], ["Sn", "3a", 0, 0, 0], ["N", "18f", 0.003, 0.2795, 0.0657], ["H", "18f", 0.0421, 0.7636, 0.2957], ["H", "18f", 0.0692, 0.5534, 0.2584]], "relaxed_in": "r²SCAN", "starting_structure": "a calculated one from the Materials Project"}, "ground_state": {"method": "r²SCAN", "program": "dft", "energy_above_hull_meV_per_atom": 0, "magnetic_order": "none"}, "notes_on_the_results": {"notes": ["Of the 2.28 that the ions add to the mean permittivity, 0.43 comes from the vibration at 99 cm⁻¹ (kinetic energy 67% K and 25% Sn), 0.33 from that at 314 cm⁻¹ (76% H and 22% N) and 0.32 from that at 150 cm⁻¹ (45% K, 32% N and 15% Sn). The polar vibrations' mean frequency, weighted by what each adds and taken over inverse squares, is 175 cm⁻¹.", "The lowest optical vibration's kinetic energy is 67% K and 25% Sn, and the highest one's 92% H.", "The structure's symmetry forbids piezoelectricity."], "on_the_method": {"known_error": "In our tests against measurements, in r²SCAN, electronic permittivities of main-group and closed-shell compounds were typically 4% too high (65 crystals), and static ones under 20 were 4% off (85, mostly measured at room temperature), but no tested crystal was molecular or hydrogen-bonded."}}, "run_times": {"this_property": ["r²SCAN DFPT Γ-point phonons, permittivity and Born charges with their ground state (21 atoms, 81 k-points, further k-points of its own for the field's response): 32 s on 16 vCPUs (AMD EPYC)."]}}